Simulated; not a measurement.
{"formula": "Zn3P2S8", "space_group": "P-4n2", "property": "surface energy and band edges", "of": {"face": "(1 0 0)", "termination": "half a plane of S, with half a plane of P2S4 at 1.76 Å, half a plane of S at 3.49 Å, 3 Zn at 3.73 Å and 2 S at 3.95 Å beneath it as cut"}, "method": {"name": "r²SCAN on a slab", "program": "dft"}, "notes": ["The cut isn't flat, but goes round some atoms.", "The cut breaks 8.4 Zn–S (2.34 to 2.40 Å) bonds per nm², for the two new faces together.", "The slab is bare and stoichiometric. A learned potential (PET-OMat) chose its cut and starting positions, from which r²SCAN relaxed it, with its middle held.", "The remaining notes are on the crystal's structure and ground state.", "The gap in r²SCAN is typically 20 to 30% too narrow, by our tests."], "caution": "Some of these results are doubtful; see the notes after them.", "values": {"surface_energy_J_per_m2": null, "ionisation_energy_eV": null, "electron_affinity_eV": null}, "structure": {"cell": {"a": 7.833, "c": 9.096}, "sites": [["Zn", "2a", 0, 0, 0], ["Zn", "4h", 0, 0.5, 0.0154], ["P", "4f", 0.2423, 0.2577, 0.25], ["S", "8i", 0.0235, 0.7485, 0.8622], ["S", "8i", 0.0312, 0.237, 0.3749]], "relaxed_in": "r²SCAN", "starting_structure": "a measured one from the Crystallography Open Database", "slab": {"atoms": 52, "thickness_A": 15.7, "surface_cell": {"a": 7.83, "b": 9.1, "gamma": 90.0}}}, "ground_state": {"method": "r²SCAN", "program": "dft", "energy_above_hull_meV_per_atom": 0, "magnetic_order": "none"}, "notes_on_the_results": {"notes": ["More than 3.5 Å below the face, neighbouring atoms move 1.1 Å against each other as the slab relaxes, so it may no longer be a piece of this crystal. So its figures are unreliable, and none is given as a value."], "on_the_method": {"known_error": "None applies, since it gives no value."}}, "run_times": {"this_property": ["The learned potential PET-OMat, first guess at the structure, which DFT may not use (26 atoms): 11 s on 4 vCPUs (Intel Xeon).", "The learned potential PET-OMat, screening and relaxations of candidate slabs, 3 runs (at most 128 atoms): from 95 s (1 face) to 4.9 min (12 faces) on 16 vCPUs, summing to 9.9 min.", "r²SCAN relaxation in a fixed cell, 7 runs (cell with vacuum): from 43 s (52 atoms, 6 k-points, 8 steps) to 3.4 min (156 atoms, 6 k-points, 7 steps) on 16 vCPUs (AMD EPYC), summing to 10 min.", "r²SCAN single point, 14 runs: from 11 s (78 atoms, 2 k-points, cell with vacuum) to 6.2 min (156 atoms, 28 k-points, cell with vacuum) on 16 vCPUs (AMD EPYC), summing to 19 min.", "r²SCAN single point, 2 runs (26 atoms): 26 s (24 k-points) and 31 s (36 k-points) on 4 vCPUs (AMD EPYC).", "r²SCAN single point with band energies, 3 runs (cell with vacuum): from 2.2 min (78 atoms, 9 k-points, bands at 17 k-points) to 4.6 min (156 atoms, 6 k-points, bands at 17 k-points) on 16 vCPUs (AMD EPYC), summing to 10 min.", "r²SCAN single point with band energies (26 atoms, 3×3×3 k-mesh, bands at 1 k-point): 20 s on 4 vCPUs (AMD EPYC).", "HSE06 single point with band energies (26 atoms, 3×3×3 k-mesh, bands at 1 k-point): 40 s on 16 vCPUs (AMD EPYC).", "HSE06 single point, 2 runs (cell with vacuum): 17 min (52 atoms, 4 k-points) and 21 min (78 atoms, 2 k-points) on 16 vCPUs (AMD EPYC).", "HSE06 single point (104 atoms, 2 k-points, cell with vacuum): 12 min on 32 vCPUs (Intel Xeon).", "Together these used 30 vCPU-hours.", "These runs were for 4 cuts of its faces together."]}}